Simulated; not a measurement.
{"film": "amorphous In–Al oxide (In:Al = 2:1)", "defect": "one added H", "series": "Added H atoms in amorphous In–Al oxide (In:Al = 2:1), from site to site", "method": "Plane-wave PAW DFT in our DFT code, at the one k-point (¼, ¼, ¼) and at the film's own fixed lattice. r²SCAN found the structures, with the middle of a smooth cutoff at 330 eV in the searches and then at 540 eV. HSE06, DD-PBE0 and HISS are single points at those structures, at 510 eV. DD-PBE0 has 1/ε∞ = 0.284 of exact exchange, by the film's calculated ε∞, and HISS is a double range-separated hybrid. An even number of electrons was relaxed without spin, and then tested for a lower magnetic state in r²SCAN, but in the hybrids only at saddles with a narrow gap. \"HSE06, relaxed\" is no single point, but has each structure converged again in HSE06. At each charge DFT relaxed starting structures about the site, and for a full shell that stayed there a learned potential proposed more. The lowest form at the site was taken, which needn't be the lowest in the cell. Where hops were searched, it then settled, step by step, into any lower minimum that it reaches with its electrons kept, either over less than 0.2 eV or, if that minimum is no hop away, by a way no higher than its lowest hop. Values are for the settled form unless they say otherwise. H was searched throughout one sphere, of radius 3.5 Å about an O, so its forms lie at different places. At +1 it's a hydroxyl. At −1 it was searched as H⁻ on metal, and separately as a hydroxyl beside two electrons that metals trap within 4.2 Å of the H, and a level takes the lower of those in each method unless it says otherwise. That second search mostly began by drawing two metals together as the O between them made way, or by making room for a lone pair on any Sn, Sb or Ge. It had no learned potential, hops or settling, so how fast its form arises is unknown, and charge 0 wasn't started from it. A hop moves an O or H by over 1.5 Å to another site, or changes what an H is bonded to. It keeps any trapped electrons at every minimum and saddle on its way, and in r²SCAN has a barrier back of at least 0.15 eV. Its barrier is r²SCAN's highest saddle over the start, with no zero-point energy or correction for images. Where it has several, those within 0.1 eV of that one were tested too, and some lower ones, as where its prefactor is large. Its rate adds the waiting time over any of them that lengthens the wait by a quarter or more in some method. An untested one may still be the slowest. A rate is along that one way, and counts no time in any minimum but the start. A hop's end may fall further. A single hop may be undone, so these aren't the activation energies of diffusion. Climbing-image nudged elastic bands (NEBs) ran towards the likeliest neighbouring minima. A saddle was sought at each hump, and any that converged was relaxed down both sides, until saddles, or NEBs with no hump, joined the two ends, or a few rounds had run. The lowest hops found are given, with each sort of end in turn. Rates are from harmonic transition-state theory with quantum modes and no thermal expansion, times Skodje and Truhlar's tunnelling factor for a parabolic barrier. A prefactor is one saddle's rate divided by exp(−barrier/kT), so it includes the zero-point energy, which the barrier leaves out. Every method's rate has r²SCAN's prefactor, in which any other mode within 15 cm⁻¹ of zero counts as 15. The modes are the whole cell's, at the lower cutoff. Structures and charges are r²SCAN's. A metal counts as bonded to O and to H within 2.65 and 2.45 Å for In and 2.35 and 2.2 Å for Al. A bond to O is broken or made if it passes that by 0.15 Å on both sides. Coordinates are in Å from the O, the vacant site, the H or the middle of two H.", "film's_making": "The film is modelled by 6 cubic and periodic cells of 150 atoms, with no surface and no hydrogen of their own. They're fully oxidised (In at +3, Al at +3), so no cation dopes them, and they have no carriers. A learned potential cooled each from a melt, at 30 K/ps from 1,900 to 700 K, at no pressure. Its cations began mixed at random, and cells so small can't show whether they would separate. r²SCAN relaxed the cells to zero pressure, though a cube keeps a shear stress, mostly of 1 to 2 GPa, and aged them: it put a vacancy (neutral, and +2) or a proton at each O, or a hydride beside each metal atom, relaxed, undid that and relaxed again, and kept forms that were over 0.04 eV lower with no O–O or metal–metal bond. A wider search can still find lower ones. A sputtered or ALD film isn't made so, and its structure may differ.", "known_errors": "A random sample of defects was repeated, across some tens of amorphous oxides of In or Sn with various other cations. At the same structures, 55 r²SCAN barriers differed in VASP by 0.04 eV (root mean square; 5% of their mean). Against the RPA at the same structures, 227 barriers differed by 14% of their mean in r²SCAN, 8% in HSE06, 7% in DD-PBE0 and 18% in HISS (root mean squares). On average r²SCAN's were 7% lower, and HISS's 7% higher. The following tests are of the same methods in amorphous In–Ga–Zn oxides, and not in this film. At 34 sites r²SCAN's search was repeated with twice the effort and another seed. Of their 50 lowest barriers, 37 stayed within 0.05 eV. The rest moved by a median of 24%, and three several-fold, mostly as the defect began in another form. At the full cutoff and with opposite finite differences, 12 hops' r²SCAN prefactors moved by 0.08 of a decade (root mean square; 20%), but the harmonic approximation itself wasn't tested. Converged again in cells eight times as large, in r²SCAN at the lower cutoff, 61 barriers moved by 0.10 eV (root mean square; 12% of their mean), and most where the defect rearranges the film widely. Nine more had saddles whose filled level lay over r²SCAN's conduction edge or within 0.3 eV of it, and at least four of those ionised. Even with their electrons kept at the defect, the nine fell by 25% on average (17% in HSE06 at those structures), and two by over 75%. ", "lab_check": "Nothing that this method gives for defects in this film has been checked against measurements. Against six measured amorphous oxides with Sn or Mg, HSE06's gaps were on average 31% too narrow, and HISS's and DD-PBE0's 12 and 15% off (root mean squares). What follows is of the same method in oxides of In, Ga and Zn alone. We found no measurement of single hops in a film, or of H⁻'s, so only H⁺'s long-range diffusion was tested. For H⁺ in crystalline In₂O₃, HSE06's diffusivity at 450 °C was 6 times the measured one, within our bar of 30 times, but its activation energy was 44% (0.21 eV) too high, which misses our bar of 25%. In amorphous InGaZnO₄, HSE06's diffusivity (a geometric mean of eight cells) was off from four measured ones by a factor of 12 (from the logarithms' root mean square), within the bar of 30, being about 12 times too low at 100 °C and 19 times too high at 400. Its activation energy was 54% (0.44 eV) over the slope through those four, which misses the bar of 25%, and the other methods' were 46 to 68% over. The search was widened after the first comparison, in which HSE06 had a factor of 14 and 61%. The four are from one study, by way of a later paper's figure, of films rich in H whose ratio we took to be 1:1:1, and don't lie on one line: deuterium's slope up to 200 °C is 0.89 eV, and H's from 300 °C is 1.29. In crystalline ZnO, where we set no bar as measured slopes disagree, HSE06's diffusivity at 300 °C was about 85 times two measured ones, which traps may lower. Models of films' anneals and transistors' drift that were built on like calculations have missed their tests against measurements.", "cell": {"atoms": "In40 Al20 O90", "side_Å": 12.34, "film's_density_g/cm³": 5.73}, "site": "cell 6, site 135, an O that was chosen at random, apart from its cell's others", "charges": [{"charge": "+1", "start": {"hydrogen_is": "a hydroxyl", "hydrogen": [{"nearest_O_Å": 0.969, "next_O_Å": 2.2, "between_those_O_Å": 2.81, "nearest_O's_metals": "In at 2.25 Å (6 O), In at 2.37 Å (6 O), In at 2.40 Å (6 O)", "Bader_charge_e": 0.56}]}, "search": "17 relaxations at neighbouring places, 25 NEBs and 31 saddles", "hops": [{"hop": "the proton moves to another O", "saddles_on_the_way": 2, "H_moves_Å": [3.29], "film's_change": {"furthest_move": "In by 0.55 Å", "move_over_0.5_Å": "1 In", "bonds_broken": "2 In–O", "bonds_made": "1 In–O"}, "saddle": {"its_unstable_mode_moves_most": "H", "hydrogen": [{"nearest_O_Å": 1.241, "next_O_Å": 1.27, "between_those_O_Å": 2.46, "nearest_O's_metals": "In at 2.14 Å (6 O), In at 2.27 Å (5 O), In at 2.38 Å (7 O)", "Bader_charge_e": 0.57}], "atoms_within_3.5_Å_of_the_moving_H_xyz": "H 0.00 0.00 0.00; O 0.20 1.10 -0.53; O -0.67 -1.02 0.35; In -1.72 0.40 -1.17; In 2.16 -0.54 1.40; O 1.84 -1.98 -0.09; O 0.84 0.91 2.44; In -0.77 -0.80 2.51; O -0.55 -0.63 -2.77; O 2.67 1.21 0.22; In 2.11 1.17 -1.76; In 1.00 2.63 1.11; In 0.13 -3.22 0.20; O 1.08 -1.97 2.52; O -2.21 0.70 2.55; O -3.13 1.49 -0.14", "imaginary_wavenumber_cm⁻¹": 1265}, "end": {"hydrogen_is": "a hydroxyl", "hydrogen": [{"nearest_O_Å": 0.972, "next_O_Å": 2.2, "between_those_O_Å": 3.12, "nearest_O's_metals": "In at 2.16 Å (6 O), In at 2.36 Å (5 O)", "Bader_charge_e": 0.54}]}, "end_over_the_start_eV": {"r²SCAN": 0.3, "HSE06": 0.25, "DD-PBE0": 0.23, "HISS": 0.19, "HSE06, relaxed": 0.24}, "barrier_eV": {"r²SCAN": 0.84, "HSE06": 0.75, "DD-PBE0": 0.74, "HISS": 0.7, "HSE06, relaxed": 0.72}, "barrier's_range_across_methods": {"eV": 0.14, "percent_of_their_mean": 18}, "repeats": [{"method": "Exact exchange with RPA correlation in our DFT code, on r²SCAN's orbitals, with a screening cutoff of 200 eV and at the same k-point and structures. The program warns of so coarse a mesh, but in one InGaZnO₄ cell a 2×2×2 one moved a level and two barriers by under 0.01 eV (about 1% of a barrier).", "barrier_eV": 0.83}], "zero-point_change_eV": -0.08, "rates": {"100 °C": {"prefactor_THz": 420.0, "log10_of_the_rate_per_second": {"r²SCAN": 3.3, "HSE06": 4.5, "DD-PBE0": 4.6, "HISS": 5.2, "HSE06, relaxed": 4.9}, "range_in_decades": 1.9, "H's_rate_over_D's": 7.6}, "250 °C": {"prefactor_THz": 94.0, "log10_of_the_rate_per_second": {"r²SCAN": 5.9, "HSE06": 6.8, "DD-PBE0": 6.8, "HISS": 7.2, "HSE06, relaxed": 7.0}, "range_in_decades": 1.3, "H's_rate_over_D's": 3.6}, "400 °C": {"prefactor_THz": 48.0, "log10_of_the_rate_per_second": {"r²SCAN": 7.4, "HSE06": 8.1, "DD-PBE0": 8.1, "HISS": 8.4, "HSE06, relaxed": 8.3}, "range_in_decades": 1.0, "H's_rate_over_D's": 2.7}}}, {"hop": "the proton moves to another O", "saddles_on_the_way": 2, "H_moves_Å": [4.18], "film's_change": {"furthest_move": "O by 0.78 Å", "move_over_0.5_Å": "1 O", "bonds_broken": "1 In–O and 1 Al–O"}, "saddle": {"its_unstable_mode_moves_most": "H", "hydrogen": [{"nearest_O_Å": 0.969, "next_O_Å": 2.15, "between_those_O_Å": 2.66, "nearest_O's_metals": "Al at 1.81 Å (4 O), In at 2.21 Å (5 O), In at 2.35 Å (6 O)", "Bader_charge_e": 0.58}], "atoms_within_3.5_Å_of_the_moving_H_xyz": "H 0.00 0.00 0.00; O 0.61 -0.56 0.51; O -1.92 0.11 0.95; Al -0.33 -0.35 -2.39; In -1.25 -1.97 0.78; Al 2.09 -1.30 -0.23; In 0.91 0.90 2.14; O -1.04 -1.75 -1.48; O 0.95 0.84 -2.21; O -1.78 0.74 -2.14; O 1.37 2.51 0.78; O 1.47 -1.87 -1.79; In 0.87 2.65 -1.23; O -0.10 -0.62 3.11; In -2.71 1.68 -0.34; O 3.28 -0.03 0.00; O -1.12 3.12 -0.29", "imaginary_wavenumber_cm⁻¹": 87}, "end": {"hydrogen_is": "a hydroxyl", "hydrogen": [{"nearest_O_Å": 1.021, "next_O_Å": 1.53, "between_those_O_Å": 2.53, "nearest_O's_metals": "Al at 1.77 Å (4 O), In at 2.10 Å (5 O)", "Bader_charge_e": 0.62}]}, "end_over_the_start_eV": {"r²SCAN": 0.64, "HSE06": 0.55, "DD-PBE0": 0.53, "HISS": 0.47, "HSE06, relaxed": 0.55}, "barrier_eV": {"r²SCAN": 0.89, "HSE06": 0.85, "DD-PBE0": 0.84, "HISS": 0.81}, "barrier's_range_across_methods": {"eV": 0.08, "percent_of_their_mean": 9}, "zero-point_change_eV": 0.0, "rates": {"100 °C": {"prefactor_THz": 6.2, "log10_of_the_rate_per_second": {"r²SCAN": 0.8, "HSE06": 1.4, "DD-PBE0": 1.5, "HISS": 1.9}, "range_in_decades": 1.1, "H's_rate_over_D's": 1.1}, "250 °C": {"prefactor_THz": 6.8, "log10_of_the_rate_per_second": {"r²SCAN": 4.3, "HSE06": 4.7, "DD-PBE0": 4.8, "HISS": 5.0}, "range_in_decades": 0.8, "H's_rate_over_D's": 1.1}, "400 °C": {"prefactor_THz": 7.1, "log10_of_the_rate_per_second": {"r²SCAN": 6.2, "HSE06": 6.5, "DD-PBE0": 6.6, "HISS": 6.8}, "range_in_decades": 0.6, "H's_rate_over_D's": 1.1}}, "notes": ["At the saddle, a run in relaxed HSE06 failed."]}, {"hop": "the proton moves to another O", "saddles_on_the_way": 2, "H_moves_Å": [3.13], "film's_change": {"furthest_move": "O by 0.63 Å", "move_over_0.5_Å": "1 O and 1 In", "bonds_broken": "3 In–O", "bonds_made": "1 In–O"}, "saddle": {"its_unstable_mode_moves_most": "H", "hydrogen": [{"nearest_O_Å": 1.208, "next_O_Å": 1.28, "between_those_O_Å": 2.44, "nearest_O's_metals": "In at 2.15 Å (6 O), In at 2.16 Å (5 O), In at 2.30 Å (6 O)", "Bader_charge_e": 0.57}], "atoms_within_3.5_Å_of_the_moving_H_xyz": "H 0.00 0.00 0.00; O 0.56 0.69 0.82; O -0.68 -0.97 -0.47; In -0.82 -0.91 1.74; In 2.24 -0.59 0.39; In -1.48 0.44 -1.93; O 0.14 1.87 -1.94; O 1.13 -1.90 1.66; In 0.98 2.65 0.04; O -2.18 0.67 1.70; O 1.85 -2.01 -1.05; O 2.69 1.21 -0.81; In 0.14 -3.22 -0.75; Al -1.74 2.32 1.83; O -1.06 3.23 0.49", "imaginary_wavenumber_cm⁻¹": 1108}, "end": {"hydrogen_is": "a hydroxyl", "hydrogen": [{"nearest_O_Å": 0.996, "next_O_Å": 1.77, "between_those_O_Å": 2.69, "nearest_O's_metals": "In at 2.24 Å (5 O), In at 2.25 Å (7 O), In at 2.31 Å (6 O)", "Bader_charge_e": 0.58}]}, "end_over_the_start_eV": {"r²SCAN": 0.58, "HSE06": 0.52, "DD-PBE0": 0.51, "HISS": 0.47, "HSE06, relaxed": 0.51}, "barrier_eV": {"r²SCAN": 0.99, "HSE06": 0.95, "DD-PBE0": 0.96, "HISS": 0.96, "HSE06, relaxed": 0.94}, "barrier's_range_across_methods": {"eV": 0.04, "percent_of_their_mean": 5}, "zero-point_change_eV": -0.1, "rates": {"100 °C": {"prefactor_THz": 380.0, "log10_of_the_rate_per_second": {"r²SCAN": 1.2, "HSE06": 1.7, "DD-PBE0": 1.6, "HISS": 1.6, "HSE06, relaxed": 1.8}, "range_in_decades": 0.6, "H's_rate_over_D's": 5.6}, "250 °C": {"prefactor_THz": 100.0, "log10_of_the_rate_per_second": {"r²SCAN": 4.5, "HSE06": 4.8, "DD-PBE0": 4.8, "HISS": 4.8, "HSE06, relaxed": 4.9}, "range_in_decades": 0.4, "H's_rate_over_D's": 3.2}, "400 °C": {"prefactor_THz": 54.0, "log10_of_the_rate_per_second": {"r²SCAN": 6.3, "HSE06": 6.6, "DD-PBE0": 6.6, "HISS": 6.5, "HSE06, relaxed": 6.7}, "range_in_decades": 0.3, "H's_rate_over_D's": 2.5}}}]}, {"charge": "−1", "start": {"hydrogen_is": "H on metal", "hydrogen": [{"nearest_O_Å": 2.25, "its_metals": "In at 1.74 Å (5 O)", "Bader_charge_e": -0.36}]}, "search": "22 relaxations at neighbouring places, 15 NEBs and 20 saddles", "ionising": "It can give electrons to the conduction band, as it becomes a hydroxyl. In r²SCAN the lowest such way found has its top 0.63 eV over the start. That is only an upper bound, and has no rate, since the band lies well over its true edge at this k-point.", "hops": [{"hop": "H moves among the metals", "saddles_on_the_way": 2, "at_the_highest": "a rearrangement on the way", "H_moves_Å": [1.95], "film's_change": {"furthest_move": "O by 1.20 Å", "move_over_0.5_Å": "2 O and 1 In", "bonds_broken": "3 In–O", "bonds_made": "1 In–O"}, "saddle": {"its_unstable_mode_moves_most": "H", "hydrogen": [{"nearest_O_Å": 2.408, "its_metals": "In at 1.90 Å (4 O), In at 2.39 Å (5 O)", "Bader_charge_e": -0.45}], "atoms_within_3.5_Å_of_the_moving_H_xyz": "H 0.00 0.00 0.00; In -0.57 -1.16 -1.40; In 1.09 1.56 1.45; O -0.17 2.40 -0.06; O 0.86 -1.72 1.49; Al -1.75 1.69 -0.50; O -1.92 0.53 -1.80; O 2.09 0.16 -1.91; O 0.94 -2.59 -0.84; O -2.59 1.08 0.96; O -1.52 -2.57 0.00; Al 2.26 -2.01 0.37; Al -0.15 -3.04 0.98", "imaginary_wavenumber_cm⁻¹": 77}, "end": {"hydrogen_is": "H on metal", "hydrogen": [{"nearest_O_Å": 2.506, "its_metals": "In at 1.75 Å (4 O), Al at 1.98 Å (4 O)", "Bader_charge_e": -0.46}]}, "end_over_the_start_eV": {"r²SCAN": 0.11, "HSE06": 0.12, "DD-PBE0": 0.13, "HISS": 0.15, "HSE06, relaxed": 0.09}, "barrier_eV": {"r²SCAN": 0.35, "HSE06": 0.36, "DD-PBE0": 0.37, "HISS": 0.42, "HSE06, relaxed": 0.34}, "barrier's_range_across_methods": {"eV": 0.08, "percent_of_their_mean": 22}, "repeats": [{"method": "Exact exchange with RPA correlation in our DFT code, on r²SCAN's orbitals, with a screening cutoff of 200 eV and at the same k-point and structures. The program warns of so coarse a mesh, but in one InGaZnO₄ cell a 2×2×2 one moved a level and two barriers by under 0.01 eV (about 1% of a barrier).", "barrier_eV": 0.44}], "zero-point_change_eV": -0.03, "other_saddles_that_slow_it": [{"over_r²SCAN's_highest_eV": {"r²SCAN": -0.06, "HSE06": -0.08, "DD-PBE0": -0.08, "HISS": -0.12}, "imaginary_wavenumber_cm⁻¹": 44, "zero-point_change_eV": 0.0, "prefactor_THz": {"100 °C": 1.4, "250 °C": 1.4, "400 °C": 1.5}}], "rates": {"100 °C": {"prefactor_THz": 3.4, "log10_of_the_rate_per_second": {"r²SCAN": 7.6, "HSE06": 7.6, "DD-PBE0": 7.4, "HISS": 6.9, "HSE06, relaxed": 7.9}, "range_in_decades": 1.0, "H's_rate_over_D's": 1.2}, "250 °C": {"prefactor_THz": 2.6, "log10_of_the_rate_per_second": {"r²SCAN": 8.9, "HSE06": 8.8, "DD-PBE0": 8.7, "HISS": 8.3, "HSE06, relaxed": 9.0}, "range_in_decades": 0.7, "H's_rate_over_D's": 1.1}, "400 °C": {"prefactor_THz": 2.3, "log10_of_the_rate_per_second": {"r²SCAN": 9.5, "HSE06": 9.5, "DD-PBE0": 9.4, "HISS": 9.2, "HSE06, relaxed": 9.7}, "range_in_decades": 0.5, "H's_rate_over_D's": 1.1}}, "notes": ["Its rates, and H's over D's (in r²SCAN), count the other saddle given too, while the barrier and the prefactor beside them are those of r²SCAN's highest alone. A height over it is from single points at both saddles, as the search left them, with spin tested only at a narrow gap. Relaxed HSE06 takes HSE06's."]}, {"hop": "H moves among the metals", "saddles_on_the_way": 5, "at_the_highest": "a rearrangement on the way", "H_moves_Å": [4.14], "film's_change": {"furthest_move": "O by 1.04 Å", "move_over_0.5_Å": "1 O", "bonds_broken": "3 In–O", "bonds_made": "1 Al–O"}, "saddle": {"its_unstable_mode_moves_most": "H", "hydrogen": [{"nearest_O_Å": 2.334, "its_metals": "In at 1.92 Å (4 O), In at 2.07 Å (5 O)", "Bader_charge_e": -0.41}], "atoms_within_3.5_Å_of_the_moving_H_xyz": "H 0.00 0.00 0.00; In -1.54 0.91 0.72; In 1.38 -0.50 -1.47; O 0.96 -2.12 0.06; O 0.66 1.62 -1.68; O -0.02 2.33 1.08; O -2.18 0.55 -1.28; O -1.42 -1.74 1.46; Al -0.63 -2.76 0.29; Al 0.82 2.80 -0.40; Al 2.34 -2.01 1.08; O -1.17 -2.95 -1.34; O 3.12 -0.46 1.41", "imaginary_wavenumber_cm⁻¹": 73}, "end": {"hydrogen_is": "H on metal", "hydrogen": [{"nearest_O_Å": 2.381, "its_metals": "In at 1.74 Å (4 O)", "Bader_charge_e": -0.41}]}, "end_over_the_start_eV": {"r²SCAN": -0.03, "HSE06": -0.13, "DD-PBE0": -0.14, "HISS": -0.2, "HSE06, relaxed": -0.15}, "barrier_eV": {"r²SCAN": 0.63, "HSE06": 0.67, "DD-PBE0": 0.68, "HISS": 0.75, "HSE06, relaxed": 0.67}, "barrier's_range_across_methods": {"eV": 0.11, "percent_of_their_mean": 17}, "zero-point_change_eV": -0.03, "other_saddles_that_slow_it": [{"over_r²SCAN's_highest_eV": {"r²SCAN": -0.01, "HSE06": -0.03, "DD-PBE0": -0.04, "HISS": -0.08}, "imaginary_wavenumber_cm⁻¹": 54, "zero-point_change_eV": -0.02, "prefactor_THz": {"100 °C": 4.1, "250 °C": 3.5, "400 °C": 3.3}}, {"over_r²SCAN's_highest_eV": {"r²SCAN": -0.03, "HSE06": 0.03, "DD-PBE0": 0.02, "HISS": 0.03}, "imaginary_wavenumber_cm⁻¹": 19, "zero-point_change_eV": -0.03, "prefactor_THz": {"100 °C": 4.3, "250 °C": 3.7, "400 °C": 3.5}}], "rates": {"100 °C": {"prefactor_THz": 4.3, "log10_of_the_rate_per_second": {"r²SCAN": 3.7, "HSE06": 3.0, "DD-PBE0": 2.9, "HISS": 2.0, "HSE06, relaxed": 3.0}, "range_in_decades": 1.7, "H's_rate_over_D's": 1.1}, "250 °C": {"prefactor_THz": 3.6, "log10_of_the_rate_per_second": {"r²SCAN": 6.1, "HSE06": 5.6, "DD-PBE0": 5.5, "HISS": 4.9, "HSE06, relaxed": 5.6}, "range_in_decades": 1.2, "H's_rate_over_D's": 1.1}, "400 °C": {"prefactor_THz": 3.3, "log10_of_the_rate_per_second": {"r²SCAN": 7.4, "HSE06": 7.0, "DD-PBE0": 6.9, "HISS": 6.5, "HSE06, relaxed": 7.0}, "range_in_decades": 0.9, "H's_rate_over_D's": 1.1}}, "notes": ["Its rates, and H's over D's (in r²SCAN), count the other saddles given too, while the barrier and the prefactor beside them are those of r²SCAN's highest alone. A height over it is from single points at both saddles, as the search left them, with spin tested only at a narrow gap. Relaxed HSE06 takes HSE06's."]}]}], "note_on_the_runs": "A run of rough relaxations has up to four, with the time of all and the steps of the longest.", "run_times": ["rough r²SCAN relaxations of a search, in our DFT code, 11 runs (151 atoms): 74 to 1,044 s each on 4 vCPUs (AMD EPYC, AMD EPYC 9755, Intel Xeon).", "rough r²SCAN bands, with their saddles and descents, in our DFT code, 40 runs (151 atoms): 204 to 3,565 s each on 4 vCPUs (AMD EPYC, AMD EPYC 9755, Intel Xeon).", "r²SCAN saddle search and single point, in our DFT code, 6 runs (151 atoms): 192 to 362 s each on 8 vCPUs (AMD EPYC 9755, Intel Xeon).", "single points in HSE06, DD-PBE0, HISS, with the search for lower states, in our DFT code, 10 runs (151 atoms): 34 to 47 s each on one H100.", "HSE06 saddle search and single point, in our DFT code, 4 runs (151 atoms): 27 to 30 s each on one H100.", "r²SCAN relaxation and single point, in our DFT code, 5 runs (151 atoms): 105 to 310 s each on 8 vCPUs (AMD EPYC, Intel Xeon).", "HSE06 relaxation and single point, in our DFT code, 5 runs (151 atoms): 19 to 34 s each on one H100.", "the whole cell's rough r²SCAN force constants, by finite differences, in our DFT code, 11 runs (151 atoms): 128 to 189 s each on one H100.", "single point with r²SCAN, then the RPA, in our DFT code, 4 runs (151 atoms): 67 to 74 s each on one H100.", "single points in r²SCAN, HSE06, DD-PBE0, HISS, with the search for lower states, in our DFT code, 7 runs (151 atoms): 37 to 52 s each on one H100."]}